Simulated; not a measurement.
{"formula": "ZnZrF6", "space_group": "Fm-3m", "property": "Seebeck coefficient against doping and temperature", "of": {"carriers": "electrons"}, "method": {"name": "Boltzmann equation at a constant relaxation time, on r²SCAN's bands with spin–orbit coupling", "program": "The DFT code and BoltzTraP2 26.3.1", "known_error": "In our only tests with gaps over 1 eV in r²SCAN, on three oxides and TiCoSb, whose gaps reach 2.2 eV, it fell short of all 14 measured coefficients, typically by a third."}, "notes": ["BoltzTraP2 interpolated the bands from 92 k-points that symmetry leaves distinct, and misses further points near the edges by about 1 meV.", "Each mass is that of one parabolic band with as many electrons and the same conductivity or Seebeck coefficient.", "While one sign of carrier conducts, the coefficient depends on how the relaxation time changes with energy, and not on its length. The second set of values has scattering in proportion to the density of states, which in doped crystals missed measurements by more, nearly always falling short, and sometimes had the wrong sign.", "Doping only moves the Fermi level in the static crystal's bands, which is crude at 10²¹ per cm³. Phonon drag and polarons are left out, and whether the crystal can be so doped or so heated isn't calculated.", "The remaining notes are on the crystal's structure and ground state.", "The gap of a halide in r²SCAN is typically 25 to 35% too narrow, by our tests."], "caution": "Some of these results are doubtful; see the notes after them.", "structure": {"cell": {"a": 8.054}, "sites": [["Zn", "4a", 0, 0, 0], ["Zr", "4b", 0.5, 0.5, 0.5], ["F", "24e", 0.2502, 0, 0]], "relaxed_in": "r²SCAN", "starting_structure": "a calculated one from the Materials Project"}, "values": {"net_doping_per_cm3": [1e+18, 1e+19, 1e+20, 1e+21], "seebeck_coefficient_microvolt_per_K": {"300 K": [-867, -669, -470, -271], "600 K": [-905, -706, -508, -308], "900 K": [-922, -724, -525, -326]}, "seebeck_coefficient_with_scattering_by_density_of_states_microvolt_per_K": {"300 K": [-860, -661, -463, -267], "600 K": [-985, -800, -604, -410], "900 K": [-1171, -982, -785, -589]}, "conductivity_over_relaxation_time_1e18_per_ohm_m_s": {"300 K": [0.00087, 0.0087, 0.087, 0.83], "600 K": [0.0005, 0.005, 0.05, 0.49], "900 K": [0.00036, 0.0036, 0.036, 0.36]}, "fermi_level_above_the_conduction_band_bottom_eV": {"300 K": [-0.22, -0.16, -0.1, -0.04], "600 K": [-0.48, -0.37, -0.25, -0.12], "900 K": [-0.75, -0.58, -0.4, -0.21]}, "conductivity_mass_in_electron_masses": {"300 K": [32, 32, 33, 34], "600 K": [56, 56, 56, 58], "900 K": [77, 77, 77, 79]}, "seebeck_mass_in_electron_masses": {"300 K": [18, 18, 18, 17], "600 K": [12, 12, 12, 12], "900 K": [9.2, 9.2, 9.2, 9.0]}, "highest_power_factor_over_relaxation_time_1e10_W_per_m_K2_s": {"300 K": 6.1, "600 K": 4.7, "900 K": 3.8}, "doping_at_that_power_factor_per_cm3": {"300 K": 1e+21, "600 K": 1e+21, "900 K": 1e+21}, "seebeck_coefficient_at_that_power_factor_microvolt_per_K": {"300 K": -271, "600 K": -308, "900 K": -326}, "gap_of_these_bands_eV": 6.76}, "ground_state": {"method": "r²SCAN", "program": "dft", "energy_above_hull_meV_per_atom": 19, "magnetic_order": "none"}, "notes_on_the_results": {"notes": ["The electrons are so heavy that they may hop rather than move in bands, which the calculation assumes.", "The bands have a gap of 6.76 eV, against a gap of 6.80 eV without spin–orbit coupling.", "Within 0.3 eV of their bottom, the conduction bands have minima at L (one valley), at Γ (one valley, 0.01 eV higher), at Γ (one valley, 0.12 eV higher) and at Γ (one valley, 0.30 eV higher). Valleys with a barrier of under 15 meV between them count as one.", "At 600 and 900 K and light doping, the undoped crystal's own electrons and holes shrink the second set's values, which then hang on the gap.", "The highest power factor is sought among the dopings of 10¹⁷ to 10²¹ per cm³ that give the coefficient the carriers' own sign, and leave the Fermi level within 0.5 eV of the gap. At 300, 600 and 900 K it is still rising at one of those limits."]}, "run_times": {"this_property": ["r²SCAN+SOC single point with band energies, 2 runs (8 atoms, 4×4×4 k-mesh): 7 s (bands at 6 k-points) and 8 s (bands at 20 k-points) on 4 vCPUs (AMD EPYC).", "r²SCAN+SOC single point with band energies (8 atoms, 4×4×4 k-mesh, bands at 102 k-points): 30 s on 16 vCPUs (Intel Xeon).", "BoltzTraP2, band interpolation and Boltzmann transport (8 atoms, 9 bands, 92 irreducible k-points): 10 s on 4 vCPUs (Intel Xeon).", "BoltzTraP2, band interpolation and search for valleys (8 atoms, 9 bands, 92 irreducible k-points): 3 s on 4 vCPUs (AMD EPYC).", "Together these used 9.9 vCPU-minutes."]}}